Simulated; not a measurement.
{"formula": "Ag6SiO4(SO4)", "space_group": "I4_1/amd", "property": "Seebeck coefficient against doping and temperature", "of": {"carriers": "holes"}, "method": {"name": "Boltzmann equation at a constant relaxation time, on r²SCAN's bands with spin–orbit coupling", "program": "The DFT code and BoltzTraP2 26.3.1", "known_error": "In our tests on six undoped semimetals at 300 K, it had the wrong sign in four, and missed the measured coefficients by 9 to 177 μV/K. In later tests with the DFT code on ScAs and WSi₂, whose bands overlap by over 1 eV, it had the right signs, and missed their small coefficients by up to 7 μV/K. In our tests on 18 doped crystals with gaps under 1 eV in r²SCAN, it missed 76 measured coefficients by 24 μV/K in the median, and nine in ten by under 100. Our checks add no k-points between the lines that a note describes, so a value can occasionally be off by several times what they show, above all where many bands cross near an edge, as in a supercell."}, "notes": ["The undoped values hang on the gap, and the coefficient above all on the assumption that electrons and holes have the same relaxation time.", "Each mass is that of one parabolic band with as many holes and the same conductivity or Seebeck coefficient. Those are of the holes alone, and count the undoped crystal's own among them.", "The values without an axis are for grains of all orientations side by side.", "While one sign of carrier conducts, the coefficient depends on how the relaxation time changes with energy, and not on its length. The second set of values has scattering in proportion to the density of states, which in doped crystals missed measurements by more, nearly always falling short, and sometimes had the wrong sign.", "The highest power factor is sought among the dopings of 10¹⁷ to 10²¹ per cm³ that give the coefficient the carriers' own sign, and leave the Fermi level within 0.5 eV of the gap.", "Doping only moves the Fermi level in the static crystal's bands, which is crude at 10²¹ per cm³. Phonon drag and polarons are left out, and whether the crystal can be so doped or so heated isn't calculated.", "The remaining notes are on the crystal's structure and ground state.", "r²SCAN puts Cu's and Ag's filled d levels too high, so such a compound's gap is typically 0.8 to 1.5 eV too narrow, and can close."], "caution": "Some of these results are doubtful; see the notes after them.", "values": {"net_doping_per_cm3": [1e+18, 1e+19, 1e+20, 1e+21], "seebeck_coefficient_microvolt_per_K": {"300 K": [-50, 182, 149, 31], "600 K": [-73, -41, 150, 58], "900 K": [-92, -83, 16, 83]}, "seebeck_coefficient_with_scattering_by_density_of_states_microvolt_per_K": {"300 K": [-170, 17, 104, -6], "600 K": [-142, -133, 19, 4], "900 K": [-133, -132, -104, 8]}, "seebeck_coefficient_by_axis_microvolt_per_K": {"a": {"300 K": [-19, 199, 148, 30], "600 K": [-50, -17, 157, 53], "900 K": [-74, -65, 33, 74]}, "c": {"300 K": [-104, 144, 152, 35], "600 K": [-109, -81, 135, 68], "900 K": [-119, -111, -15, 98]}}, "conductivity_over_relaxation_time_1e18_per_ohm_m_s": {"300 K": [0.23, 0.28, 1.9, 14], "600 K": [1.4, 1.4, 2.0, 11], "900 K": [3.3, 3.3, 3.0, 8.9]}, "conductivity_over_relaxation_time_by_axis_1e18_per_ohm_m_s": {"a": {"300 K": [0.21, 0.29, 2.0, 14], "600 K": [1.3, 1.3, 2.0, 11], "900 K": [3.0, 3.0, 2.9, 8.8]}, "c": {"300 K": [0.25, 0.27, 1.8, 14], "600 K": [1.7, 1.6, 2.0, 11], "900 K": [4.0, 3.9, 3.4, 9.3]}}, "undoped_seebeck_coefficient_microvolt_per_K": {"300 K": -83, "600 K": -76, "900 K": -93}, "undoped_seebeck_coefficient_with_scattering_by_density_of_states_microvolt_per_K": {"300 K": -182, "600 K": -142, "900 K": -133}, "undoped_seebeck_coefficient_by_axis_microvolt_per_K": {"a": {"300 K": -54, "600 K": -54, "900 K": -75}, "c": {"300 K": -133, "600 K": -112, "900 K": -119}}, "undoped_conductivity_over_relaxation_time_1e18_per_ohm_m_s": {"300 K": 0.23, "600 K": 1.4, "900 K": 3.4}, "undoped_conductivity_over_relaxation_time_by_axis_1e18_per_ohm_m_s": {"a": {"300 K": 0.22, "600 K": 1.3, "900 K": 3.0}, "c": {"300 K": 0.26, "600 K": 1.7, "900 K": 4.0}}, "undoped_carriers_of_each_sign_per_cm3": {"300 K": 3.8e+18, "600 K": 2.6e+19, "900 K": 6.7e+19}, "fermi_level_below_the_valence_band_top_eV": {"300 K": [-0.06, -0.03, 0.05, 0.23], "600 K": [-0.08, -0.07, 0.01, 0.2], "900 K": [-0.1, -0.09, -0.04, 0.17]}, "conductivity_mass_in_electron_masses": {"300 K": [1.4, 1.4, 1.5, 2.1], "600 K": [1.6, 1.6, 1.7, 2.5], "900 K": [2.1, 2.1, 2.2, 3.2]}, "seebeck_mass_in_electron_masses": {"300 K": [1.3, 1.3, 1.3, 1.0], "600 K": [1.3, 1.3, 1.3, 0.99], "900 K": [1.2, 1.2, 1.2, 1.1]}, "highest_power_factor_over_relaxation_time_1e10_W_per_m_K2_s": {"300 K": 4.4, "600 K": 8.2, "900 K": 7.5}, "doping_at_that_power_factor_per_cm3": {"300 K": 1e+20, "600 K": 3e+20, "900 K": 6e+20}, "seebeck_coefficient_at_that_power_factor_microvolt_per_K": {"300 K": 134, "600 K": 132, "900 K": 106}, "gap_of_these_bands_eV": 0.09}, "structure": {"origin_choice": 2, "cell": {"a": 6.934, "c": 18.055}, "sites": [["Ag", "8e", 0, 0.25, 0.1095], ["Ag", "16f", 0.2067, 0, 0], ["Si", "4a", 0, 0.75, 0.125], ["S", "4b", 0, 0.25, 0.375], ["O", "16h", 0, 0.0543, 0.8237], ["O", "16h", 0, 0.0749, 0.4224]], "relaxed_in": "r²SCAN", "starting_structure": "a measured one from the Crystallography Open Database"}, "ground_state": {"method": "r²SCAN", "program": "dft", "energy_above_hull_meV_per_atom": 0, "magnetic_order": "none"}, "notes_on_the_results": {"notes": ["The undoped crystal's own electrons and holes change the coefficient by 10 μV/K or more up to 10¹⁹ per cm³ at 300 K, up to 10²⁰ at 600 K and up to 10²⁰ at 900 K, and the second set's often at heavier doping and lower temperature too. Those values, of which some even have their sign reversed, hang on the gap, and on giving electrons and holes the same relaxation time. r²SCAN usually makes a gap too narrow. HSE06 gives these bands a gap of 0.90 eV.", "The bands have a gap of 0.09 eV, against a gap of 0.09 eV without spin–orbit coupling. A narrow gap or an overlap can change much with the method, and these results with it.", "Within 0.3 eV of their top, the valence bands have maxima at Γ (one valley).", "The sums count the calculated bands' states within 1.2 eV of the band edges, with BoltzTraP2's limit on the Fermi function's argument (fd._FD_XMAX) set to 60. For the second set, our script finds the mean squared velocity at each energy in bins of 0.005 meV, on up to eight randomly shifted k-meshes.", "BoltzTraP2 interpolated the bands from 204 k-points that symmetry leaves distinct, and misses further points near the edges by about 1 meV. The crystal's lattice planes lie up to 9.0 Å apart, so each k-point near a band edge was put on a line of 16 across the zone, at right angles to those planes. As a check, the sums were repeated with lines of half as many, and with a Fourier series that is smoother from one line to the next, and on a coarser mesh of the interpolated bands, each time with other random shifts. That changes the given tables of Seebeck coefficients and conductivities by 5% or less, with a coefficient's size taken as at least 86 μV/K and at most 500."]}, "run_times": {"this_property": ["r²SCAN+SOC single point with band energies, 5 runs (32 atoms, 147 k-points): from 51 s (bands at 3 k-points) to 6.1 min (bands at 83 k-points) on 16 vCPUs, summing to 13 min.", "BoltzTraP2, band interpolation and Boltzmann transport, 4 runs (32 atoms, 8 bands): from 6 s (113 irreducible k-points) to 19 s (204 irreducible k-points) on 4 vCPUs (AMD EPYC), summing to 40 s.", "BoltzTraP2, band interpolation and search for valleys (32 atoms, 8 bands, 44 irreducible k-points): 2 s on 4 vCPUs (AMD EPYC).", "Together these used 3.5 vCPU-hours."]}}